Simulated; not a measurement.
{"formula": "TlCuThSe3", "space_group": "Cmcm", "property": "relaxed structure and formation energy", "method": {"name": "r²SCAN+rVV10", "program": "our DFT code", "known_error": "On compounds with a large volume per atom in our tests, it missed measured formation enthalpies by 0.06 eV per atom and volumes by 1.7% on average. Its competing phases and elements may have used any of our builds. Put on one zero, their energies agreed within 0.13 meV per atom in nine of ten, but about one magnetic run in fifty ended in another state."}, "notes": ["A learned potential took the relaxation's first steps, and DFT finished it. No distortion of lower symmetry was looked for, except any that an order of spins or orbitals brings, so the crystal may be unstable against one.", "The values with spin–orbit coupling rest on a further run, with no atom moved. All the others leave it out. In our tests on ThN and ThTe, the coupling raised the formation energy by 0.01 eV per atom in our DFT code, but by 0.06 and 0.03 in VASP.", "The hull is built from a list of measured and predicted phases of these elements, in the same method. Most of those were relaxed by a learned potential and then loosely by DFT, which in a few left the potential's cell as it was.", "In our tests the cohesive energies of 22 transition metals missed by 0.4 eV per atom on average, and a compound carries its elements' errors in proportion.", "In our tests the cohesive energies of Th to Cm missed by up to 1 eV per atom.", "Without spin–orbit coupling, which lowers free atoms of Tl, Pb, Bi and Po, the cohesive energy is too high.", "A label such as Se1 counts that element's sites, in the structure's order.", "The formation energy is relative to hcp Tl, fcc Cu, fcc Th and trigonal Se.", "Our list of phases has no other structure of this formula, so none was compared.", "Thorium has no stable isotope, so this crystal is radioactive.", "r²SCAN+rVV10 puts Cu's and Ag's filled d levels too high, so such a compound's gap is typically 0.6 to 1.1 eV too narrow, and can close."], "structure": {"cell": {"a": 4.173, "b": 14.232, "c": 10.887}, "sites": [["Tl", "4c", 0, 0.2518, 0.25], ["Cu", "4c", 0, 0.5343, 0.25], ["Th", "4a", 0, 0, 0], ["Se", "4c", 0, 0.9328, 0.25], ["Se", "8f", 0, 0.367, 0.5664]], "relaxed_in": "r²SCAN+rVV10", "before_relaxation": {"source": "a measured one from the Crystallography Open Database", "space_group": "Cmcm", "cell": {"a": 4.168, "b": 14.223, "c": 10.848}, "sites": [["Tl", "4c", 0, 0.2525, 0.25], ["Cu", "4c", 0, 0.5345, 0.25], ["Th", "4a", 0, 0, 0], ["Se", "4c", 0, 0.9309, 0.25], ["Se", "8f", 0, 0.3663, 0.5641]]}}, "values": {"formation_energy_eV_per_atom": -1.219, "energy_above_hull_meV_per_atom": 0, "cohesive_energy_eV_per_atom": 4.71, "band_gap_eV": 1.87, "gap_is_direct": false, "least_direct_gap_eV": 2.02, "density_g_per_cm3": 7.57, "volume_Å3_per_atom": 26.94, "magnetic_order": "none", "formation_energy_with_spin_orbit_eV_per_atom": -1.192, "band_gap_with_spin_orbit_eV": 1.85, "least_direct_gap_with_spin_orbit_eV": 1.99, "dimensions_of_bonding": 3, "is_polar": false, "nearest_neighbours_Å": {"Cu–Se": 2.44, "Th–Se": 2.89, "Tl–Se": 3.32}, "neighbours": {"Tl": "8 Se (2 at 3.32, 4 at 3.35 and 2 at 3.82 Å) and 2 Cu at 3.73 Å [1 more Se at 4.54 Å]", "Cu": "4 Se (2 at 2.44 and 2 at 2.54 Å) and 4 Th at 3.46 Å [CuSe₄ tetrahedron]", "Th": "6 Se (2 at 2.89 and 4 at 2.91 Å) and 4 Cu at 3.46 Å [ThSe₆ octahedron]", "Se1": "2 Cu at 2.54 Å (111° apart), 2 Th at 2.89 Å and 2 Tl at 3.32 Å", "Se2": "1 Cu at 2.44 Å, 2 Th at 2.91 Å and 3 Tl (2 at 3.35 and 1 at 3.82 Å)"}, "lowest_mixture_of_other_formulas": [{"formula": "Cu2Th3Se7", "space_group": "P6_3", "share_of_atoms": 0.526, "formation_energy_eV_per_atom": -1.596, "structure_is_by_analogy": true}, {"formula": "Tl4ThSe4", "space_group": "C2/m", "share_of_atoms": 0.316, "formation_energy_eV_per_atom": -1.002, "structure_is_from": "Alexandria"}, {"formula": "TlCu2Se2", "space_group": "I4/mmm", "share_of_atoms": 0.132, "formation_energy_eV_per_atom": -0.312, "structure_is_from": "the Materials Project"}, {"formula": "Cu", "share_of_atoms": 0.026}], "energy_above_that_mixture_meV_per_atom": -22}, "measured": ["Measured at 100 K: a = 4.168 Å, b = 14.223 Å and c = 10.848 Å (Koscielski and Ibers, Acta Crystallographica E, 2012; COD 2235671). The relaxed volume is 0.5% larger. In the measured cell, the relaxed fractional coordinates put every atom within 0.03 Å of its measured place.", "Measured: volume 26.79 Å³/atom (100 K, diffraction)."], "notes_on_the_results": {"notes": ["Through its 8 Se, Tl shares faces with 2 Tl, edges with 4 Tl, 3 Cu and 6 Th, and corners with 4 Cu and 4 Th. Through its 4 Se, Cu shares edges with 3 Tl and 4 Th, and corners with 4 Tl and 2 Cu (Cu–Se–Cu 111°). Through its 6 Se, Th shares edges with 6 Tl, 4 Cu and 2 Th, and corners with 4 Tl and 2 Th (Th–Se–Th 141°).", "The relaxed crystal is itself among the listed phases, one from the Materials Project, and the Materials Project or the COD lists a sample in its space group.", "No moments survive from a start with parallel spins.", "The band gap is indirect, from Γ to the zone-boundary point k = (0, 1, 0). The least direct gap lies at a point near k = (0, 0.58, 0.08). Here k is in the reciprocal axes of the conventional cell."]}, "run_times": {"relaxation_and_ground_state": ["Our DFT code, r²SCAN+rVV10 single point, 2 runs (12 atoms): 14 s (24 k-points) and 32 s (48 k-points, spin-polarised) on 4 vCPUs (AMD EPYC).", "Our DFT code, r²SCAN+rVV10 relaxation, 2 runs (12 atoms): 12 s (144 k-points, 2 steps) and 18 s (48 k-points, 7 steps) on 16 vCPUs (AMD EPYC).", "Our DFT code, r²SCAN+rVV10 single point with band energies (12 atoms, 48 k-points, bands at 52 k-points): 9 s on 16 vCPUs (AMD EPYC).", "Our DFT code, r²SCAN+rVV10 single point with band energies (12 atoms, 48 k-points, bands at 16 k-points): 20 s on 4 vCPUs (AMD EPYC).", "Our DFT code, r²SCAN+rVV10+SOC single point with band energies (12 atoms, 24 k-points, bands at 10 k-points): 14 s on 16 vCPUs (AMD EPYC).", "Together these used 19 vCPU-minutes."]}}